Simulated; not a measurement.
{"formula": "Li3TaO4", "space_group": "C2/c", "property": "point defect", "of": {"defect": "Ta on Li's site", "site": ["Li", "8f", 0.0413, 0.1023, 0.1251]}, "method": {"name": "DD-RSH-CAM supercell at one k-point, with the atoms held where r²SCAN left them after a search in PBEsol, and corrected for its size", "program": "VASP 6.6.1, with our DFT code for the band gap and the permittivities, and pydefect 0.10.1 for the correction", "known_error": "This sort of defect wasn't checked systematically, but donors' levels deeper than 0.1 eV were 0.4 eV from measured ones on average, and anion vacancies' 0.2 eV."}, "notes": ["Where Ta has a partly filled d or f shell, its levels are less sure, since its structures and spins are r²SCAN's, and a hybrid too can misplace such a shell.", "Only the nearest neighbours are listed, so longer bonds may be left out.", "The remaining notes are on the crystal's structure and ground state.", "In a wide-gap oxide of Ti, V, Nb, Ta, Mo or W, the gap in r²SCAN is typically 0 to 15% below the measured edge of absorption, by our tests."], "caution": "Some of these results are doubtful; see the notes after them.", "values": {"host_band_gap_eV": 7.95, "stable_charges": [4, 2, 1, 0, -1, -3, -4], "further_charges_may_be_stable": true, "transition_levels": [{"charges": "+4/+2", "above_valence_band_eV": 5.05, "below_conduction_band_eV": 2.9}, {"charges": "+2/+1", "above_valence_band_eV": 5.44, "below_conduction_band_eV": 2.51}, {"charges": "+1/0", "above_valence_band_eV": 5.91, "below_conduction_band_eV": 2.04}, {"charges": "0/-1", "above_valence_band_eV": 6.3, "below_conduction_band_eV": 1.65}, {"charges": "-1/-3", "above_valence_band_eV": 6.69, "below_conduction_band_eV": 1.26}, {"charges": "-3/-4", "above_valence_band_eV": 7.33, "below_conduction_band_eV": 0.62}]}, "structure": {"cell": {"a": 8.478, "b": 8.494, "c": 9.28, "beta": 117.06}, "sites": [["Li", "8f", 0.0413, 0.1023, 0.1251], ["Li", "8f", 0.1809, 0.3767, 0.3637], ["Li", "8f", 0.1869, 0.1186, 0.8862], ["Ta", "8f", 0.0796, 0.3583, 0.6248], ["O", "8f", 0.0578, 0.3904, 0.1126], ["O", "8f", 0.0606, 0.1372, 0.6179], ["O", "8f", 0.1657, 0.3762, 0.8625], ["O", "8f", 0.1956, 0.1249, 0.3678]], "relaxed_in": "r²SCAN", "starting_structure": "a measured one from the Crystallography Open Database"}, "ground_state": {"method": "r²SCAN", "program": "our DFT code", "energy_above_hull_meV_per_atom": 0, "magnetic_order": "none"}, "notes_on_the_results": {"notes": ["Charges from +4 to −4 were calculated, in a supercell of 128 atoms whose images lie 9.3 Å apart. There, at one mean-value k-point, away from Γ, VASP relaxed 35 defect structures with PBEsol, and then, with r²SCAN, the best at each charge that the defect held. A relaxation stops, often at its first step in the second functional, once it is predicted to gain under 4 meV more in the first or 8 meV in the second, and that gain is counted. One that runs out of steps may have up to 50 meV left. The size correction (after Kumagai and Oba) uses a static permittivity of 14 to 21 by axis. Of three sites it is on the one that is lowest at a charge of +4, by 0.45 and 0.56 eV in PBEsol. Its other charges were started only there, and on another site its levels may differ.", "VASP then ran DD-RSH-CAM on nine of the defect's structures and on the perfect cell, with the atoms held. Those are the states that were stable in r²SCAN or might become so, and the hybrid hasn't tested any other charge. The valence-band top is the perfect cell's highest level, moved by r²SCAN's step from its k-point to the true top, and the gap of 7.9 eV is DD-RSH-CAM's by our DFT code. These values leave out spin–orbit coupling, which narrows the ground state's gap by 0.05 eV. DD-RSH-CAM's share of exact exchange falls from 100% at short range to 28% at long range, which is the inverse of the crystal's electronic permittivity, and is half way between at 0.3 Å. Where a band edge is made of d levels whose shell isn't full, DD-RSH-CAM's gap can be far too wide: by 1 to 3 eV in the monoxides from MnO to NiO (Liu et al., 2020, J. Phys.: Condens. Matter 32, 015502). In our tests it is 0.7 eV too wide in TiO₂, whose shell is empty, and in LiCoO₂, whose cobalt has no moment, it is 6.5 eV where HSE06 gives 4.2.", "As the Fermi level rises through the gap, the defect's charge goes from +4 to +2, then +1, then 0, then −1, then −3, then −4. (+4/+2) lies 5.05 eV above the valence-band top and 2.90 eV below the conduction-band bottom. It takes more than one electron at once, but there the charge +3 lies 0.08 eV higher, so near that a negative U isn't shown. (+2/+1) lies 5.44 eV above the valence-band top and 2.51 eV below the conduction-band bottom. (+1/0) lies 5.91 eV above the valence-band top and 2.04 eV below the conduction-band bottom. (0/−1) lies 6.30 eV above the valence-band top and 1.65 eV below the conduction-band bottom. (−1/−3) lies 6.69 eV above the valence-band top and 1.26 eV below the conduction-band bottom. It takes more than one electron at once (negative U), and there the charge −2 lies 0.32 eV higher. (−3/−4) lies 7.33 eV above the valence-band top and 0.62 eV below the conduction-band bottom.", "Counting from the valence-band top, the study from r²SCAN's energies, in HSE06's gap of 6.2 eV, has (+4/+2) at 3.95 eV; (+2/+1) at 4.43 eV; (+1/0) at 4.61 eV; (0/−1) at 5.05 eV; (−1/−2) at 5.54 eV; (−2/−3) at 5.67 eV; (−3/−4) at 5.85 eV. That puts (+4/+2) 2.26 eV, (+2/+1) 1.79 eV, (+1/0) 1.60 eV, (0/−1) 1.17 eV, (−1/−2) 0.68 eV, (−2/−3) 0.55 eV and (−3/−4) 0.36 eV below HSE06's conduction-band bottom.", "At a charge of +4, it has 6 O at 1.96 to 2.08 Å, where Li had 6 O at 2.04 to 2.46 Å. At a charge of +2, it has 6 O at 1.99 to 2.16 Å, where Li had 6 O at 2.04 to 2.46 Å, and lies 0.3 Å off the site. At a charge of +1, with one unpaired electron and 75% of the atoms' spin on one Ta, it has 6 O at 2.02 to 2.22 Å, where Li had 6 O at 2.04 to 2.46 Å, and lies 0.3 Å off the site. At a charge of 0, it has 6 O at 2.09 to 2.18 Å, where Li had 6 O at 2.04 to 2.46 Å, and lies 0.4 Å off the site. At a charge of −1, with one unpaired electron and 73% of the atoms' spin on one Ta, it has 6 O at 2.14 to 2.19 Å, where Li had 6 O at 2.04 to 2.46 Å, and lies 0.4 Å off the site.", "At a charge of +4, DD-RSH-CAM leaves a force of 1.1 eV/Å, net of any in the perfect cell, on an atom, so that state might gain up to some tenths of an eV by relaxing.", "In the study in r²SCAN, the last electron at a charge of −3 and −4 is bound hardly more deeply, if at all, than one that traps itself in the perfect crystal, which gains 1.01 eV with its self-interaction avoided. So it may belong or pass to the host, and those charges may not be stable."]}, "run_times": {"this_property": ["Our DFT code, r²SCAN DFPT permittivity and Born charges with their ground state (32 atoms, 32 k-points, further k-points of its own for the field's response): 11 s on 16 vCPUs (AMD EPYC).", "Our DFT code, RPA@r²SCAN dielectric matrix at one q-point with its ground state (32 atoms, 2 k-points, 1,241 empty bands, 150 eV screening cutoff): 23 s on 16 vCPUs (AMD EPYC).", "Our DFT code, DD-RSH-CAM single point (32 atoms, 18 k-points): 42 s on 16 vCPUs (AMD EPYC).", "Our DFT code, DD-RSH-CAM's screened stand-in single point with band energies (32 atoms, 18 k-points, bands at 3 k-points): 95 s on 16 vCPUs (AMD EPYC).", "Our DFT code, r²SCAN single point (32 atoms, 32 k-points): 11 s on 4 vCPUs (AMD EPYC).", "Our DFT code, HSE06 single point with band energies (32 atoms, 18 k-points, bands at 3 k-points): 64 s on 16 vCPUs (AMD EPYC).", "Our DFT code, r²SCAN single point with band energies (32 atoms, 72 k-points, bands at 4 k-points): 7 s on 16 vCPUs (AMD EPYC).", "Our DFT code, r²SCAN DFPT Γ-point phonons, permittivity and Born charges with their ground state (32 atoms, 32 k-points, further k-points of its own for the field's response): 52 s on 16 vCPUs (AMD EPYC).", "pydefect, finite-size charge corrections, 45 runs: 2 to 6 s each on 4 vCPUs, summing to 2.4 min.", "Its runs, timed or not, include those on the perfect crystal, and the semilocal search for the defect's structures."]}}